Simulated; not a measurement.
{"formula": "Ba2MgAs2", "space_group": "Cmc2_1", "property": "point defect", "of": {"defect": "As vacancy", "site": ["As", "4a", 0, 0.4437, 0.8031]}, "method": {"name": "HSE06 supercell at one k-point, with the atoms held where r²SCAN+rVV10 left them after a search in PBEsol, and corrected for its size", "program": "VASP 6.6.1, with our DFT code for the band gap and the permittivities, and pydefect 0.10.1 for the correction", "known_error": "Seven anion vacancies' levels were 0.5 eV from measured ones on average."}, "notes": ["Charges from +3 to −1 were calculated, in a supercell of 50 atoms whose images lie 12.1 Å apart. There, at one mean-value k-point, away from Γ, VASP relaxed eleven defect structures with PBEsol, and then, with r²SCAN+rVV10, the best at each charge that the defect held. A relaxation stops, often at its first step in the second functional, once it is predicted to gain under 4 meV more in the first or 8 meV in the second, and that gain is counted. One that runs out of steps may have up to 50 meV left. The size correction (after Kumagai and Oba) uses a static permittivity of 15.2 to 15.7 by axis. Of two sites it is on the one that is lowest at a charge of +3, by 0.42 eV in PBEsol. Its other charges were started only there, and on another site its levels may differ.", "The remaining notes are on the crystal's structure and ground state.", "The gap in r²SCAN+rVV10 is typically 20 to 30% too narrow, by our tests."], "caution": "Some of these results are doubtful; see the notes after them.", "structure": {"cell": {"a": 4.58, "b": 17.3, "c": 8.138}, "sites": [["Ba", "4a", 0, 0.0422, 0], ["Ba", "4a", 0, 0.2037, 0.3275], ["Mg", "4a", 0, 0.4072, 0.1411], ["As", "4a", 0, 0.168, 0.7135], ["As", "4a", 0, 0.4437, 0.8031]], "relaxed_in": "r²SCAN+rVV10", "starting_structure": "a calculated one from the Open Quantum Materials Database"}, "values": {"host_band_gap_eV": 1.46, "stable_charges": [3, 2, 1, 0], "transition_levels": [{"charges": "+3/+2", "above_valence_band_eV": 0.02, "below_conduction_band_eV": 1.44}, {"charges": "+2/+1", "above_valence_band_eV": 0.69, "below_conduction_band_eV": 0.77}, {"charges": "+1/0", "above_valence_band_eV": null, "below_conduction_band_eV": null}]}, "ground_state": {"method": "r²SCAN+rVV10", "program": "our DFT code", "energy_above_hull_meV_per_atom": 0, "magnetic_order": "none"}, "notes_on_the_results": {"notes": ["VASP then ran HSE06 on five of the defect's structures and on the perfect cell, with the atoms held. Those are the states that were stable in r²SCAN or might become so, and the hybrid hasn't tested any other charge. The valence-band top is the perfect cell's highest level, moved by r²SCAN's step from its k-point to the true top, and the gap of 1.5 eV is HSE06's by our DFT code.", "A carrier is widely spread in the hybrid. In so small a cell its exchange with itself and the size correction then make its level too deep, so that isn't settled.", "As the Fermi level rises through the gap, the defect's charge goes from +3 to +2, then +1, then 0. (+3/+2) lies 0.02 eV above the valence-band top and 1.44 eV below the conduction-band bottom. (+2/+1) lies 0.69 eV above the valence-band top and 0.77 eV below the conduction-band bottom. (+1/0) isn't settled, and came out 1.41 eV above the valence-band top and 0.05 eV below the conduction-band bottom. No negative state was found to be stable in the gap (though the crossing (0/−1) lies only 0.32 eV inside the conduction band).", "Counting from the valence-band top, the study from r²SCAN+rVV10's energies, in the same gap, has (+2/+1) at 0.70 eV; (+1/0) shallow, about 0.024 eV from the conduction-band bottom by a hydrogen-like model.", "At a charge of +3, its 2 nearest Mg (at first 2.82 to 2.90 Å away) move about 0.55 Å outwards, and its 6 nearest Ba (at first 3.27 to 3.43 Å away) move about 0.1 Å outwards. At a charge of +2, with one unpaired electron and 60% of the atoms' spin on six Ba, its 2 nearest Mg (at first 2.82 to 2.90 Å away) move about 0.4 Å outwards, and its 6 nearest Ba (at first 3.27 to 3.43 Å away) move about 0.05 Å outwards. At a charge of +1, its 2 nearest Mg (at first 2.82 to 2.90 Å away) move about 0.2 Å outwards, and its 6 nearest Ba (at first 3.27 to 3.43 Å away) move by under 0.05 Å on average. At a charge of 0, with one unpaired electron and 61% of the atoms' spin on two Mg and four Ba, its 2 nearest Mg (at first 2.82 to 2.90 Å away) move about 0.15 Å outwards, and its 6 nearest Ba (at first 3.27 to 3.43 Å away) move by up to 0.1 Å outwards and 0.1 Å inwards.", "At a charge of 0 a carrier has a wide orbital, which in so small a cell gains up to 0.08 eV too much by exchange with itself, so it may be bound that much less.", "That near the valence-band top, and at so high a charge, (+3/+2) may not lie in the gap at all, given the error of the correction for the cell's size.", "Another form of this crystal is 2 meV per atom lower, so this one may be unstable to a distortion that this supercell can't hold."]}, "run_times": {"this_property": ["Our DFT code, r²SCAN single point, 2 runs (10 atoms): 12 s (36 k-points) and 25 s (144 k-points) on 4 vCPUs (AMD EPYC).", "Our DFT code, r²SCAN single point with band energies, 2 runs (10 atoms, 36 k-points): 18 s (bands at 17 k-points) and 36 s (bands at 62 k-points) on 4 vCPUs (AMD EPYC).", "Our DFT code, HSE06 single point with band energies (10 atoms, 48 k-points, bands at 2 k-points): 2.8 min on 16 vCPUs (AMD EPYC).", "Our DFT code, r²SCAN single point with band energies (10 atoms, 80 k-points, bands at 4 k-points): 18 s on 4 vCPUs (AMD EPYC).", "Our DFT code, r²SCAN DFPT Γ-point phonons, permittivity and Born charges with their ground state (10 atoms, 80 k-points, further k-points of its own for the field's response): 79 s on 16 vCPUs (AMD EPYC).", "pydefect, finite-size charge corrections, 17 runs: 2 to 3 s each on 4 vCPUs (AMD EPYC), summing to 45 s.", "Its runs, timed or not, include those on the perfect crystal, and the semilocal search for the defect's structures."]}}